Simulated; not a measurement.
{"formula": "Sm2Ti2O5S2", "space_group": "I4/mmm", "property": "the band gap in the modified Becke–Johnson potential, a semilocal stand-in for a hybrid", "method": {"name": "the mBJ potential, starting from the crystal as relaxed in r²SCAN", "program": "VASP 6.6.1", "run_in": "mBJ", "in_general": "Tran and Blaha's potential (2009) is made for gaps. It is self-consistent on the ground state's structure and magnetic order, without spin–orbit coupling. In our tests against measured gaps, it erred by 0.2 eV without bias for 29 common s–p semiconductors, where r²SCAN was 0.55 too low. mBJ averaged 0.7 too low for wide-gap insulators, 0.4 for empty d shells and 1.3 for copper(I). Open d shells can be far off. VASP gives the potential and its levels, and our own scripts find the band edges.", "caveats": ["The authors of mBJ fitted its two parameters to the measured band gaps of 23 solids, and this crystal may have been among them.", "Our PAW files hold the 4f electrons of Sm in the core, as those of a trivalent ion, so its 4f moments and levels are left out unless a method treats that shell by name."]}, "values": {"band_gap_in_mBJ_in_eV": 1.5, "excess_of_the_least_direct_gap_over_the_band_gap_in_mBJ_in_eV": 0}, "structure": {"cell": {"a": 3.816, "c": 23.136}, "sites": [["Sm", "4e", 0, 0, 0.3344], ["Ti", "4e", 0, 0, 0.0776], ["O", "2a", 0, 0, 0], ["O", "8g", 0, 0.5, 0.0972], ["S", "4e", 0, 0, 0.2038]], "relaxed_in": "r²SCAN", "starting_structure": "a measured one from the Crystallography Open Database"}, "notes_on_the_results": {"notes": ["Band gap in mBJ, by VASP, on the structure that r²SCAN gave: 1.50 eV, direct, at Γ.", "The potential's strength c, which follows from the cell's mean of |∇ρ|/ρ, is 1.36. Becke and Johnson's own potential has c = 1.", "Band gap in r²SCAN itself, by our DFT code in the ground state: 1.15 eV, direct, at Γ."]}, "run_times": {"this_calculation": ["VASP, mBJ ground state and band-edge search (11 atoms, 49 k-points): 1.9 min on 16 vCPUs (Intel Xeon)."]}}